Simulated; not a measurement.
{"formula": "CoMn2O6", "space_group": "C2/m", "property": "magnetic ground state among collinear orders", "method": {"name": "r²SCAN+U+rVV10 (U = 2.3 eV on Co and 1.7 eV on Mn)", "program": "dft", "known_error": "On oxides and halides with a U in our tests, it told rightly whether a magnet has a net moment or is an antiferromagnet in 158 of 184, missed measured ordered moments by 0.3 μB on average, and gave an order to 10 of 11 that really have none. Its competing phases and elements may have used one too. Put on one zero, their energies agreed within 0.13 meV per atom in nine of ten, but about one magnetic run in fifty ended in another state."}, "notes": ["The moments are spins alone, and a site's is that within a sphere whose radius is about 0.4 of its atom's shortest bond.", "A label such as O1 counts that element's sites, in the structure's order.", "In our tests on oxides, the gap in r²SCAN with a U missed measured ones by 0.5 eV on average, and was about as often too wide as too narrow."], "caution": "Some of these results are doubtful; see the notes after them.", "values": {"magnetic_order": "ferromagnetic", "kind_of_order_is_decided_in_this_method": false, "net_moment_μB_per_formula_unit": 7.0, "magnetisation_T": 0.88, "site_moments_μB": {"Co": 1.15, "Mn": 2.68, "O1": -0.06, "O2": -0.04, "O3": -0.1}, "list_of_orders": [{"order": "parallel spins", "energy_meV_per_magnetic_atom": 0}, {"order": "spins opposed in none of the Co–Mn pairs at 2.83 Å, none of the Mn–Mn pairs at 2.86 Å and all at 4.69 Å", "energy_meV_per_magnetic_atom": 0.3}, {"order": "spins opposed in half of the Co–Mn pairs at 2.83 Å, none of the Mn–Mn pairs at 2.86 Å and 2/3 at 4.69 Å", "energy_meV_per_magnetic_atom": 2.4}, {"order": "Co opposed to Mn (spins opposed in all of the Co–Mn pairs at 2.83 Å, none of the Mn–Mn pairs at 2.86 Å and none at 4.69 Å)", "energy_meV_per_magnetic_atom": 8.4}]}, "structure": {"cell": {"a": 12.002, "b": 2.852, "c": 5.5, "beta": 100.34}, "sites": [["Co", "2a", 0, 0, 0], ["Mn", "4i", 0.3341, 0, 0.6689], ["O", "4i", 0.1577, 0, 0.1003], ["O", "4i", 0.1737, 0, 0.5622], ["O", "4i", 0.4931, 0, 0.774]], "relaxed_in": "r²SCAN+U+rVV10 (U = 2.3 eV on Co and 1.7 eV on Mn)", "starting_structure": "a calculated one from the Alexandria database"}, "ground_state": {"method": "r²SCAN+U+rVV10", "program": "dft", "energy_above_hull_meV_per_atom": 120}, "notes_on_the_results": {"notes": ["By their coarse meshes of k-points, the list's energies can be several meV off.", "The magnetic order is undecided, since the lowest states are too close to rank with confidence. One of them has opposed spins and no net moment, and the values are for another.", "This is the lowest state found from 27 collinear starts. The list's distances and energies, per Co or Mn atom, are from rougher runs with fewer k-points, on the structure relaxed from parallel spins. With the two compared states relaxed and with the full k-points, the best other state lies 0.3 meV per Co or Mn atom higher. The gap depends on the order: in r²SCAN+U+rVV10 and on the same k-points, another state, with opposed spins and no net moment, has a gap that is 0.30 eV wider. The list leaves out further states, from +2.5 up.", "The electrons with a U may settle in several states, and this is the lowest that a search found in this cell. A run that starts from free atoms' orbitals, with high parallel spins, ends instead in a metal. That lies 128 meV per atom above the lowest state that a search of the orbitals finds, with both on a starting guess that a learned potential had relaxed and DFT hadn't."]}}